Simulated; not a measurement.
{"formula": "NaTlHg2Cl8", "space_group": "P-1", "property": "electric field gradients and quadrupole couplings", "method": {"name": "r²SCAN+rVV10", "program": "dft", "known_error": "These runs use's own PAW data, which differ from the ground state's."}, "notes": ["The gradients are for atoms at rest. Vzz is the tensor's principal value of largest size. A coupling is the size of eQVzz/h, for the isotope's tabulated quadrupole moment Q (Stone, IAEA, INDC(NDS)-0833, 2021). A site's number counts its element's sites in the structure's order.", "Spin–orbit coupling is left out, which can move the gradients at and beside Tl and Hg. In our tests it moved some heavy elements' by next to nothing, and Bi's in Bi₂Se₃ by over half.", "We haven't compared a gradient at Tl and Hg with measurement, so the known error doesn't cover it.", "The remaining notes are on the crystal's structure and ground state.", "The gap of a halide in r²SCAN+rVV10 is typically 25 to 35% too narrow, by our tests."], "caution": "Some of these results are doubtful; see the notes after them.", "structure": {"cell": {"a": 6.234, "b": 6.609, "c": 7.901, "alpha": 93.76, "beta": 99.74, "gamma": 91.46}, "sites": [["Na", "1a", 0, 0, 0], ["Tl", "1b", 0, 0, 0.5], ["Hg", "2i", 0.4855, 0.4998, 0.7528], ["Cl", "2i", 0.2306, 0.8544, 0.2906], ["Cl", "2i", 0.2529, 0.8741, 0.7582], ["Cl", "2i", 0.2409, 0.3645, 0.5042], ["Cl", "2i", 0.2478, 0.3685, 0.0135]], "relaxed_in": "r²SCAN+rVV10", "starting_structure": "a calculated one from the Alexandria database"}, "values": {"sites": {"Na": {"Vzz_1e21_V_per_m2": -0.55, "asymmetry": 0.86, "isotope": "23Na", "quadrupole_coupling_size_MHz": 1.39, "highest_NQR_line_MHz": 0.776}, "Tl": {"Vzz_1e21_V_per_m2": 35.7, "asymmetry": 0.16}, "Hg": {"Vzz_1e21_V_per_m2": -43.0, "asymmetry": 0.16, "Vzz_axis": "towards a neighbouring Cl", "isotope": "201Hg", "quadrupole_coupling_size_MHz": 402, "highest_NQR_line_MHz": 202}, "Cl1": {"Vzz_1e21_V_per_m2": 18.6, "asymmetry": 0.23, "isotope": "35Cl", "quadrupole_coupling_size_MHz": 36.7, "highest_NQR_line_MHz": 18.5}, "Cl2": {"Vzz_1e21_V_per_m2": 16.0, "asymmetry": 0.33, "isotope": "35Cl", "quadrupole_coupling_size_MHz": 31.6, "highest_NQR_line_MHz": 16.1}, "Cl3": {"Vzz_1e21_V_per_m2": 17.9, "asymmetry": 0.68, "isotope": "35Cl", "quadrupole_coupling_size_MHz": 35.3, "highest_NQR_line_MHz": 19.0}, "Cl4": {"Vzz_1e21_V_per_m2": 19.5, "asymmetry": 0.43, "isotope": "35Cl", "quadrupole_coupling_size_MHz": 38.5, "highest_NQR_line_MHz": 19.8}}}, "ground_state": {"method": "r²SCAN+rVV10", "program": "dft", "energy_above_hull_meV_per_atom": 23, "magnetic_order": "none"}, "notes_on_the_results": {"notes": ["Where the asymmetry is near 1, Vzz's sign and axis say little."]}, "run_times": {"this_property": ["r²SCAN+rVV10 single point with electric field gradients (12 atoms, 120 k-points): 23 s on 4 vCPUs (Intel Xeon)."]}}